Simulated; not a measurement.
{"formula": "TiNb2B2", "space_group": "P4/mbm", "property": "relaxed structure and formation energy", "method": {"name": "r²SCAN", "program": "dft", "known_error": "On alloys and other crystals with few anions or none in our tests, it missed measured formation enthalpies by 0.05 eV per atom and volumes by 1.5% on average. Its competing phases and elements may have used one too. Put on one zero, their energies agreed within 0.13 meV per atom in nine of ten, but about one magnetic run in fifty ended in another state."}, "notes": ["A learned potential took the relaxation's first steps, and DFT finished it. No distortion of lower symmetry was looked for, except any that an order of spins or orbitals brings, so the crystal may be unstable against one.", "The hull is built from a list of measured and predicted phases of these elements, in the same method. Most of those were relaxed by a learned potential and then loosely by DFT, which in a few left the potential's cell as it was.", "In our tests the cohesive energies of 22 transition metals missed by 0.4 eV per atom on average, and a compound carries its elements' errors in proportion.", "The states at the Fermi level are averaged over about 0.1 eV.", "The formation energy is relative to ω-Ti (lower in r²SCAN than its usual form), bcc Nb and α-rhombohedral B.", "Our list of phases has no other structure of this formula, so none was compared."], "values": {"formation_energy_eV_per_atom": -0.721, "energy_above_hull_meV_per_atom": 0, "cohesive_energy_eV_per_atom": 6.71, "band_gap_eV": 0.0, "states_at_fermi_level_per_eV_per_atom": 0.64, "unenhanced_sommerfeld_coefficient_mJ_per_K2_per_mol_of_atoms": 1.51, "density_g_per_cm3": 6.9, "volume_Å3_per_atom": 12.28, "magnetic_order": "none", "dimensions_of_bonding": 3, "is_polar": false, "nearest_neighbours_Å": {"B–B": 1.83, "Nb–B": 2.43, "Ti–B": 2.5}, "neighbours": {"Ti": "4 B at 2.50 Å, 8 Nb at 2.78 Å and 2 Ti at 3.28 Å", "Nb": "6 B (4 at 2.43 and 2 at 2.48 Å), 4 Ti at 2.78 Å and 7 Nb (1 at 3.10, 4 at 3.18 and 2 at 3.28 Å)", "B": "1 B at 1.83 Å, 6 Nb (4 at 2.43 and 2 at 2.48 Å) and 2 Ti at 2.50 Å"}, "lowest_mixture_of_other_formulas": [{"formula": "Nb3B2", "space_group": "P4/mbm", "share_of_atoms": 0.5, "formation_energy_eV_per_atom": -0.713, "structure_is_from": "the Materials Project"}, {"formula": "TiB", "space_group": "Pnma", "share_of_atoms": 0.4, "formation_energy_eV_per_atom": -0.893, "structure_is_from": "the Materials Project"}, {"formula": "Nb", "share_of_atoms": 0.1}], "energy_above_that_mixture_meV_per_atom": -7}, "structure": {"cell": {"a": 6.122, "c": 3.277}, "sites": [["Ti", "2a", 0, 0, 0], ["Nb", "4h", 0.179, 0.679, 0.5], ["B", "4g", 0.3944, 0.8944, 0]], "relaxed_in": "r²SCAN", "before_relaxation": {"source": "a calculated one from the Open Quantum Materials Database", "space_group": "P4/mbm", "cell": {"a": 6.138, "c": 3.281}, "sites": [["Ti", "2a", 0, 0, 0], ["Nb", "4h", 0.1793, 0.6793, 0.5], ["B", "4g", 0.3949, 0.8949, 0]]}}, "notes_on_the_results": {"notes": ["The relaxed crystal is itself among the listed phases, one from OQMD.", "No lower state came from starting with parallel or opposed spins."]}, "run_times": {"relaxation_and_ground_state": ["The learned potential PET-MAD, first guess at the structure, which DFT may not use (10 atoms): 10 s on 4 vCPUs (Intel Xeon).", "r²SCAN single point, 11 runs: from 7 s (10 atoms, 256 k-points, light settings) to 27 s (20 atoms, 128 k-points, spin-polarised, light settings) on 4 vCPUs (AMD EPYC), summing to 2.8 min.", "r²SCAN single point, 2 runs (20 atoms, spin-polarised, light settings): 11 s (126 k-points) and 18 s (160 k-points) on 16 vCPUs (AMD EPYC).", "r²SCAN relaxation (10 atoms, 300 k-points, 5 steps): 15 s on 4 vCPUs (AMD EPYC).", "r²SCAN relaxation (10 atoms, 704 k-points, 4 steps): 11 s on 16 vCPUs (AMD EPYC).", "r²SCAN single point with band energies (10 atoms, 350 k-points, bands at 183 k-points): 7 s on 16 vCPUs (AMD EPYC).", "Together these used 25 vCPU-minutes."]}}